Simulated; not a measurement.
{"formula": "NbSeBr3", "space_group": "P2/c", "property": "Seebeck coefficient against doping and temperature", "of": {"carriers": "holes"}, "method": {"name": "Boltzmann equation at a constant relaxation time, on HSE06's bands with spin–orbit coupling, as our own script fitted them to its levels and r²SCAN's", "program": "The DFT code and BoltzTraP2 26.3.1", "known_error": "In our tests on 16 doped crystals with gaps under 1 eV in r²SCAN, it missed 66 measured coefficients by 20 μV/K in the median, and nine in ten by under 70. Our checks add no k-points between the lines that a note describes, so a value can occasionally be off by several times what they show, above all where many bands cross near an edge, as in a supercell."}, "notes": ["Each mass is that of one parabolic band with as many holes and the same conductivity or Seebeck coefficient.", "The values without an axis are for grains of all orientations side by side. In so low a symmetry the axes are the conductivity's principal ones, which are found anew at each doping and temperature.", "While one sign of carrier conducts, the coefficient depends on how the relaxation time changes with energy, and not on its length. The second set of values has scattering in proportion to the density of states, which in doped crystals missed measurements by more, nearly always falling short, and sometimes had the wrong sign.", "The highest power factor is sought among the dopings of 10¹⁷ to 10²¹ per cm³ that give the coefficient the carriers' own sign, and leave the Fermi level within 0.5 eV of the gap.", "Doping only moves the Fermi level in the static crystal's bands, which is crude at 10²¹ per cm³. Phonon drag and polarons are left out, and whether the crystal can be so doped or so heated isn't calculated."], "caution": "The crystal's structure or ground state is in some doubt; see the notes after the results.", "structure": {"cell": {"a": 6.604, "b": 6.921, "c": 12.538, "beta": 99.07}, "sites": [["Nb", "4g", 0.0709, 0.142, 0.15], ["Se", "4g", 0.1637, 0.4143, 0.2996], ["Br", "4g", 0.1566, 0.1877, 0.5439], ["Br", "4g", 0.2556, 0.0639, 0.8074], ["Br", "4g", 0.3648, 0.2962, 0.0736]], "relaxed_in": "r²SCAN+rVV10", "starting_structure": "a calculated one from the Materials Project"}, "values": {"net_doping_per_cm3": [1e+18, 1e+19, 1e+20, 1e+21], "seebeck_coefficient_microvolt_per_K": {"300 K": [588, 391, 201, 59], "600 K": [676, 478, 282, 99], "900 K": [713, 515, 317, 120]}, "seebeck_coefficient_with_scattering_by_density_of_states_microvolt_per_K": {"300 K": [531, 334, 144, -10], "600 K": [616, 418, 222, 37], "900 K": [664, 466, 268, 72]}, "seebeck_coefficient_by_axis_microvolt_per_K": {"best conducting": {"300 K": [590, 392, 203, 58], "600 K": [676, 478, 282, 97], "900 K": [712, 514, 316, 117]}, "second": {"300 K": [589, 391, 201, 61], "600 K": [678, 480, 284, 104], "900 K": [716, 518, 320, 124]}, "third": {"300 K": [580, 383, 192, 56], "600 K": [669, 471, 276, 97], "900 K": [710, 512, 314, 119]}}, "conductivity_over_relaxation_time_1e18_per_ohm_m_s": {"300 K": [0.013, 0.13, 1.2, 7.5], "600 K": [0.0082, 0.081, 0.78, 5.4], "900 K": [0.0053, 0.053, 0.52, 3.9]}, "conductivity_over_relaxation_time_by_axis_1e18_per_ohm_m_s": {"best conducting": {"300 K": [0.022, 0.22, 2.1, 13], "600 K": [0.014, 0.14, 1.3, 9.0], "900 K": [0.0089, 0.089, 0.86, 6.5]}, "second": {"300 K": [0.013, 0.13, 1.2, 7.4], "600 K": [0.0081, 0.081, 0.78, 5.4], "900 K": [0.0054, 0.054, 0.52, 4.0]}, "third": {"300 K": [0.0047, 0.047, 0.44, 2.3], "600 K": [0.0028, 0.027, 0.26, 1.7], "900 K": [0.0018, 0.017, 0.17, 1.3]}}, "undoped_seebeck_coefficient_microvolt_per_K": {"900 K": -219}, "undoped_seebeck_coefficient_with_scattering_by_density_of_states_microvolt_per_K": {"900 K": -208}, "undoped_seebeck_coefficient_by_axis_microvolt_per_K": {"best conducting": {"900 K": -568}, "second": {"900 K": 441}, "third": {"900 K": -55}}, "undoped_conductivity_over_relaxation_time_1e18_per_ohm_m_s": {"900 K": 0.00017}, "undoped_conductivity_over_relaxation_time_by_axis_1e18_per_ohm_m_s": {"best conducting": {"900 K": 0.00031}, "second": {"900 K": 0.00015}, "third": {"900 K": 4.7e-05}}, "undoped_carriers_of_each_sign_per_cm3": {"900 K": 1.3e+16}, "fermi_level_below_the_valence_band_top_eV": {"300 K": [-0.11, -0.05, 0.01, 0.12], "600 K": [-0.3, -0.18, -0.06, 0.09], "900 K": [-0.51, -0.33, -0.15, 0.05]}, "conductivity_mass_in_electron_masses": {"300 K": [2.1, 2.2, 2.3, 3.7], "600 K": [3.4, 3.5, 3.6, 5.2], "900 K": [5.3, 5.3, 5.5, 7.2]}, "seebeck_mass_in_electron_masses": {"300 K": [2.1, 2.1, 2.1, 2.0], "600 K": [2.1, 2.1, 2.0, 1.8], "900 K": [1.8, 1.8, 1.8, 1.5]}, "highest_power_factor_over_relaxation_time_1e10_W_per_m_K2_s": {"300 K": 5.3, "600 K": 7.9, "900 K": 7.4}, "doping_at_that_power_factor_per_cm3": {"300 K": 2e+20, "600 K": 3e+20, "900 K": 4e+20}, "seebeck_coefficient_at_that_power_factor_microvolt_per_K": {"300 K": 158, "600 K": 185, "900 K": 196}, "gap_of_these_bands_eV": 1.68}, "ground_state": {"method": "r²SCAN+rVV10", "program": "dft", "energy_above_hull_meV_per_atom": 0, "magnetic_order": "none"}, "notes_on_the_results": {"notes": ["The bands are r²SCAN's, corrected by a fit to HSE06's own levels at 35 k-points. Near the edges the fit misses a point that is left out of it by about 2 meV, on average.", "The bands have a gap of 1.68 eV, against a gap of 0.97 eV in r²SCAN with spin–orbit coupling.", "The sums count the calculated bands' states within 1.2 eV of the band edges, with BoltzTraP2's limit on the Fermi function's argument (fd._FD_XMAX) set to 60. For the second set, our script finds the mean squared velocity at each energy in bins of 0.005 meV, on up to eight randomly shifted k-meshes.", "BoltzTraP2 interpolated the bands from 1,327 k-points that symmetry leaves distinct, and misses further points near the edges by about 1 meV. The crystal's lattice planes lie up to 12.4 Å apart, so each k-point near a band edge was put on a line of 16 across the zone, at right angles to those planes. As a check, the sums were repeated with lines of half as many, and with a Fourier series that is smoother from one line to the next, each time with other random shifts. That changes the given tables of Seebeck coefficients and conductivities by 3% or less, with a coefficient's size taken as at least 86 μV/K and at most 500.", "The undoped values hang on the gap, and the coefficient above all on the assumption that electrons and holes have the same relaxation time. At 900 K they hold only for a perfect crystal, since a real one's defects can outnumber so few carriers. At 300 and 600 K so few carriers cross the gap that they aren't given.", "The remaining notes are on the crystal's structure and ground state.", "At its size, the gap in r²SCAN+rVV10 is typically 20 to 40% too narrow, by our tests, and can be under half the real one."]}, "run_times": {"this_property": ["r²SCAN single point, 2 runs (20 atoms): 13 s (24 k-points) and 33 s (72 k-points) on 4 vCPUs.", "r²SCAN single point with band energies, 3 runs (20 atoms, 24 k-points): from 16 s (bands at 20 k-points) to 37 s (bands at 56 k-points) on 4 vCPUs, summing to 74 s.", "r²SCAN+SOC single point with band energies, 22 runs (20 atoms, 24 k-points): from 14 s (bands at 5 k-points) to 9.4 min (bands at 75 k-points) on 16 vCPUs, summing to 62 min.", "Gaussian-process model of a hybrid's correction to the bands, 3 runs: 1 s each on 4 vCPUs (Intel Xeon), summing to 3 s.", "HSE06+SOC single point with band energies, 4 runs (20 atoms, 8 k-points, light settings): from 95 s (bands at 6 k-points) to 3.5 min (bands at 9 k-points) on 32 vCPUs, summing to 11 min.", "BoltzTraP2, band interpolation and Boltzmann transport, 3 runs (20 atoms, 13 bands): from 7 s (667 irreducible k-points) to 29 s (1,327 irreducible k-points) on 4 vCPUs (AMD EPYC), summing to 58 s.", "Together these used 22 vCPU-hours."]}}